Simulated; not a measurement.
{"formula": "Zr4PtSi", "space_group": "P4/mcc", "property": "relaxed structure and formation energy", "method": {"name": "r²SCAN", "program": "dft", "known_error": "On alloys and other crystals with few anions or none in our tests, it missed measured formation enthalpies by 0.05 eV per atom and volumes by 1.5% on average. Its competing phases and elements may have used any of our builds. Put on one zero, their energies agreed within 0.13 meV per atom in nine of ten, but about one magnetic run in fifty ended in another state."}, "notes": ["A learned potential took the relaxation's first steps, and DFT finished it. No distortion of lower symmetry was looked for, except any that an order of spins or orbitals brings, so the crystal may be unstable against one.", "In our tests the cohesive energies of 22 transition metals missed by 0.4 eV per atom on average, and a compound carries its elements' errors in proportion.", "The states at the Fermi level are averaged over about 0.1 eV.", "The formation energy is relative to ω-Zr (lower in r²SCAN than its usual form), fcc Pt and diamond Si.", "Our list of phases has no other structure of this formula, so none was compared."], "values": {"formation_energy_eV_per_atom": -0.795, "energy_above_hull_meV_per_atom": 31, "cohesive_energy_eV_per_atom": 6.31, "band_gap_eV": 0.0, "states_at_fermi_level_per_eV_per_atom": 0.64, "unenhanced_sommerfeld_coefficient_mJ_per_K2_per_mol_of_atoms": 1.51, "density_g_per_cm3": 8.17, "volume_Å3_per_atom": 19.93, "magnetic_order": "antiferromagnetic", "kind_of_order_is_decided_in_this_method": true, "net_moment_μB_per_formula_unit": 0.0, "dimensions_of_bonding": 3, "is_polar": false, "nearest_neighbours_Å": {"Pt–Pt": 2.71, "Si–Si": 2.71, "Zr–Si": 2.82}, "neighbours": {"Zr": "2 Si at 2.82 Å, 2 Pt at 2.86 Å and 11 Zr at 2.99 to 3.57 Å", "Pt": "2 Pt at 2.71 Å and 8 Zr at 2.86 Å", "Si": "2 Si at 2.71 Å and 8 Zr at 2.82 Å"}, "lowest_mixture_of_other_formulas": [{"formula": "Zr2Pt", "space_group": "I4/mcm", "share_of_atoms": 0.5, "formation_energy_eV_per_atom": -0.825, "structure_is_by_analogy": true}, {"formula": "Zr2Si", "space_group": "I4/mcm", "share_of_atoms": 0.5, "formation_energy_eV_per_atom": -0.827, "structure_is_from": "the Materials Project"}], "energy_above_that_mixture_meV_per_atom": 31}, "structure": {"cell": {"a": 6.646, "c": 5.415}, "sites": [["Zr", "8m", 0.1617, 0.3435, 0], ["Pt", "2a", 0, 0, 0.25], ["Si", "2c", 0.5, 0.5, 0.25]], "relaxed_in": "r²SCAN", "before_relaxation": {"source": "a calculated one from the Alexandria database", "space_group": "P4/mcc", "cell": {"a": 6.651, "c": 5.442}, "sites": [["Zr", "8m", 0.1625, 0.3443, 0], ["Pt", "2a", 0, 0, 0.25], ["Si", "2c", 0.5, 0.5, 0.25]]}}, "notes_on_the_results": {"notes": ["The hull is built from a list of measured and predicted phases of these elements, in the same method. Most of those were relaxed by a learned potential and then loosely by DFT, which in a few left the potential's cell as it was. Unlike the crystal, the competing phases and elements weren't searched for opposed orders of spins that no one atom holds, which could lower some of them.", "The relaxed crystal is itself among the listed phases, one from Alexandria.", "Each spin is spread over several atoms or lies between them. The spin density's absolute value adds up to 0.85 μB per formula unit, and the moments within atomic spheres, without their signs, to 0.39. The state that counts as parallel spins has a net moment of 0.27 μB per formula unit. DFT often gives a metal weak moments that the real one lacks, so this one's may not be real.", "Its bands and formation energy have no values with spin–orbit coupling, since the run with it ended with other moments than the run without, which may or may not be the coupling's doing. Those runs have no gap, with the coupling or without it."]}, "run_times": {"relaxation_and_ground_state": ["The learned potential PET-MAD, first guess at the structure, which DFT may not use (12 atoms): 12 s on 4 vCPUs (Intel Xeon).", "r²SCAN single point, 7 runs (12 atoms): from 8 s (128 k-points, light settings) to 53 s (128 k-points, spin-polarised, light settings) on 4 vCPUs (AMD EPYC), summing to 2.9 min.", "r²SCAN single point, 3 runs (spin-polarised): from 11 s (24 atoms, 64 k-points, light settings) to 18 s (12 atoms, 360 k-points) on 16 vCPUs (AMD EPYC), summing to 42 s.", "r²SCAN relaxation, 2 runs (12 atoms, 160 k-points, spin-polarised, 5 steps): 17 to 19 s each on 16 vCPUs (AMD EPYC).", "r²SCAN single point, 16 runs (spin-polarised): from 12 s (12 atoms, 64 k-points, light settings) to 4.9 min (24 atoms, 36 k-points, light settings) on 4 vCPUs (Intel Xeon), summing to 32 min.", "r²SCAN relaxation (24 atoms, 80 k-points, spin-polarised, 4 steps): 3.8 min on 4 vCPUs (Intel Xeon).", "r²SCAN single point with band energies (24 atoms, 180 k-points, bands at 58 k-points, spin-polarised): 6.5 min on 4 vCPUs (Intel Xeon).", "r²SCAN single point with density of states (24 atoms, 54 k-points, 432-point k-mesh for the density of states, spin-polarised): 3.9 min on 4 vCPUs (Intel Xeon).", "r²SCAN+SOC single point with density of states (24 atoms, 54 k-points, 432-point k-mesh for the density of states): 20 min on 16 vCPUs (Intel Xeon).", "Together these used 9.1 vCPU-hours."]}}